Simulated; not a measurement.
{"formula": "LiZr5P6", "space_group": "C2/m", "property": "plasma frequency and Fermi velocity", "method": {"name": "r²SCAN", "program": "The DFT code and BoltzTraP2 26.3.1", "known_error": "In our tests on 28 metals, its plasma frequencies missed the measured ones by 13% in the median and were mostly too high, most of all in the magnets Fe and FeSn, at 1.7 and 2.6 times the measured."}, "notes": ["BoltzTraP2 interpolated the bands from 744 irreducible k-points. The sums over the Fermi surface are at 300 K, without spin–orbit coupling. The plasma frequency is Drude's, unscreened. All electrons are taken to have one mean free path λ, which isn't calculated. Correlations that make electrons heavier are left out."], "values": {"plasma_frequency_eV": 4.32, "rms_fermi_velocity_1e5_m_per_s": 6.37, "resistivity_times_mean_free_path_1e-16_ohm_m2": 17.6, "lowest_plasma_frequency_eV": 4.04, "highest_plasma_frequency_eV": 4.81, "resistivity_times_mean_free_path_along_best_axis_1e-16_ohm_m2": 14.6, "resistivity_times_mean_free_path_along_worst_axis_1e-16_ohm_m2": 19.7}, "structure": {"cell": {"a": 6.477, "b": 11.205, "c": 6.479, "beta": 109.54}, "sites": [["Li", "2a", 0, 0, 0], ["Zr", "2d", 0, 0.5, 0.5], ["Zr", "4g", 0, 0.3345, 0], ["Zr", "4h", 0, 0.164, 0.5], ["P", "4i", 0.2484, 0, 0.7532], ["P", "8j", 0.2487, 0.1657, 0.2494]], "relaxed_in": "r²SCAN", "starting_structure": "a calculated one from the Alexandria database"}, "ground_state": {"method": "r²SCAN", "program": "dft", "energy_above_hull_meV_per_atom": 0, "magnetic_order": "none"}, "notes_on_the_results": {"notes": ["The plasma frequency is 4.81 eV at 15° from [101], 4.08 along b and 4.04 at 15° from [10−1], with a root mean square of 4.32. On their own k-mesh, these sums have 0.33 states per eV and atom at the Fermi level.", "The resistivity times λ is 14.6 × 10⁻¹⁶ Ω m² at 18° from the normal to the ab plane and 19.7 across that direction, with a harmonic mean of 17.6."]}, "run_times": {"this_property": ["r²SCAN single point with band energies, 5 runs (12 atoms, 6×6×6 k-mesh): from 14 s (bands at 100 k-points) to 24 s (bands at 744 k-points) on 16 vCPUs (Intel Xeon), summing to 93 s.", "BoltzTraP2, band interpolation and Boltzmann transport, 3 runs (12 atoms, 7 bands): from 4 s (100 irreducible k-points) to 6 s (744 irreducible k-points) on 4 vCPUs (AMD EPYC), summing to 15 s.", "Together these used 26 vCPU-minutes."]}}